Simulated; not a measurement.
{"formula": "LaPd6Ga4", "space_group": "P-6m2", "property": "surface energy and work function", "of": {"face": "(0 0 0 1)", "terminations": ["LaPd3Ga, with Pd3Ga3 at 1.99 Å beneath it as cut", "Pd3Ga3, with LaPd3Ga at 1.99 Å beneath it as cut"]}, "method": {"name": "r²SCAN on a slab", "program": "dft", "known_error": "In our r²SCAN tests, work functions were 0.2 eV too low on average and up to 0.7 (37 faces of 16 crystals), and five elements' mean surface energies within 21% of measurement; compounds' are untested."}, "notes": ["The surface stress is rough: in our test on one face of a metal, it went from 0.8 to 1.9 N/m with the mesh and the thickness.", "The slab's two sides differ, so its energy and stress are their means, and any pair of numbers is in the order of the terminations.", "The slab is bare and stoichiometric. A learned potential (PET-OMat) chose its cut and starting positions, from which r²SCAN relaxed it, with its middle held. A reconstruction may have been missed, and no other thickness was tried."], "values": {"mean_surface_energy_J_per_m2": 1.33, "work_function_eV": [3.54, 4.67], "mean_tensile_surface_stress_averaged_over_directions_N_per_m": 1.8, "outer_atoms_move_out_from_slab_middle_A": [{"La": -0.06, "Pd": -0.14, "Ga": 0.06}, {"Pd": -0.17, "Ga": 0.06}]}, "structure": {"cell": {"a": 7.299, "c": 3.975}, "sites": [["La", "1a", 0, 0, 0], ["Pd", "3j", 0.5334, 0.4666, 0], ["Pd", "3k", 0.2009, 0.7991, 0.5], ["Ga", "1c", "1/3", "2/3", 0], ["Ga", "3k", 0.7978, 0.2022, 0.5]], "relaxed_in": "r²SCAN", "starting_structure": "a calculated one from the Alexandria database", "slab": {"atoms": 33, "thickness_A": 11.9, "surface_cell": {"a": 7.3, "b": 7.3, "gamma": 120.0}}}, "ground_state": {"method": "r²SCAN", "program": "dft", "energy_above_hull_meV_per_atom": 0, "magnetic_order": "none"}, "notes_on_the_results": {"notes": ["The cut breaks 19.5 Pd–Ga (2.60 Å), 13.0 Pd–Pd (2.99 Å), 6.5 La–Ga (3.24 Å), 6.5 La–Pd (3.22 Å) and 2.2 La–La (3.97 Å) bonds per nm², for the two new faces together."]}, "run_times": {"this_property": ["The learned potential PET-OMat, first guess at the structure, which DFT may not use (11 atoms): 7 s on 4 vCPUs (AMD EPYC).", "The learned potential PET-OMat, screening and relaxations of candidate slabs, 3 runs (at most 112 atoms): from 27 s (1 face) to 4.0 min (11 faces) on 16 vCPUs (AMD EPYC), summing to 5.9 min.", "r²SCAN relaxation in a fixed cell, 4 runs (cell with vacuum): from 16 s (33 atoms, 25 k-points, 4 steps) to 1.7 min (55 atoms, 25 k-points, 6 steps) on 16 vCPUs (AMD EPYC), summing to 3.1 min.", "r²SCAN single point, 6 runs: from 19 s (33 atoms, 64 k-points, cell with vacuum) to 2.0 min (22 atoms, 616 k-points) on 16 vCPUs, summing to 5.8 min.", "r²SCAN single point, 2 runs (11 atoms): 21 s (1,088 k-points) and 76 s (1,232 k-points) on 4 vCPUs (AMD EPYC).", "Together these used 4.1 vCPU-hours.", "These runs were for 4 cuts of its faces together."]}}